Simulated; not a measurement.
{"formula": "TiNbGe2As2", "space_group": "P4mm", "property": "electric field gradients and quadrupole couplings", "method": {"name": "r²SCAN", "program": "dft", "known_error": "In our tests on 74 crystals, 83 quadrupole couplings of various elements lay typically 10% from the measured ones, and within 25% four times in five, though small ones can be far off."}, "notes": ["The gradients are for atoms at rest. Vzz is the tensor's principal value of largest size. A coupling is the size of eQVzz/h, for the isotope's tabulated quadrupole moment Q (Stone, IAEA, INDC(NDS)-0833, 2021). A site's number counts its element's sites in the structure's order."], "caution": "Some of these results are doubtful; see the notes after them.", "values": {"sites": {"Ti": {"Vzz_1e21_V_per_m2": -1.76, "asymmetry": 0.0, "isotope": "49Ti", "quadrupole_coupling_size_MHz": 10.5, "highest_NQR_line_MHz": 2.25}, "Nb": {"Vzz_1e21_V_per_m2": -4.33, "asymmetry": 0.0, "isotope": "93Nb", "quadrupole_coupling_size_MHz": 33.5, "highest_NQR_line_MHz": 5.59}, "Ge": {"Vzz_1e21_V_per_m2": -12.2, "asymmetry": 0.04, "isotope": "73Ge", "quadrupole_coupling_size_MHz": 57.7, "highest_NQR_line_MHz": 9.62}, "As1": {"Vzz_1e21_V_per_m2": -4.14, "asymmetry": 0.0, "Vzz_axis": "along c (towards a neighbouring Ti)", "isotope": "75As", "quadrupole_coupling_size_MHz": 31.1, "highest_NQR_line_MHz": 15.6}, "As2": {"Vzz_1e21_V_per_m2": 3.51, "asymmetry": 0.0, "Vzz_axis": "along c (towards a neighbouring Nb)", "isotope": "75As", "quadrupole_coupling_size_MHz": 26.4, "highest_NQR_line_MHz": 13.2}}}, "structure": {"cell": {"a": 3.564, "c": 7.929}, "sites": [["Ti", "1a", 0, 0, 0], ["Nb", "1b", 0.5, 0.5, 0.4717], ["Ge", "2c", 0.5, 0, 0.7373], ["As", "1a", 0, 0, 0.3409], ["As", "1b", 0.5, 0.5, 0.1199]], "relaxed_in": "r²SCAN", "starting_structure": "a calculated one from the Open Quantum Materials Database"}, "ground_state": {"method": "r²SCAN", "program": "dft", "energy_above_hull_meV_per_atom": 61, "magnetic_order": "none"}, "notes_on_the_results": {"notes": ["By Löwdin's projections, As1's p orbital along the axis of Vzz holds 1.22 electrons, and the two across it 1.15 each on average; As2's p orbital along the axis of Vzz holds 1.17 electrons, and the two across it 1.23 each on average. These counts move charge from anions to cations, so they compare only between sites with like neighbours, and to about 0.03 electron. In our tests an imbalance of under 0.2 electron followed the gradient poorly.", "At Ti, Nb and Ge, a coarser mesh of k-points may change the gradient by up to a quarter, or by 0.04 × 10²¹ V/m² where it is small."]}, "run_times": {"this_property": ["r²SCAN single point with electric field gradients (6 atoms, 4,046 k-points): 18 s on 16 vCPUs (AMD EPYC).", "r²SCAN single point with electric field gradients (6 atoms, 1,800 k-points): 32 s on 4 vCPUs (AMD EPYC).", "r²SCAN single point (6 atoms, 968 k-points): 23 s on 4 vCPUs (AMD EPYC).", "Together these used 8.5 vCPU-minutes."]}}